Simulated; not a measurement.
{"property": "binding energies and charge levels of a defect pair", "host": "crystalline InGaZnO₄, with Ga and Zn ordered in rows", "formula": "InGaZnO4", "space_group": "P2/m", "defect": "Al on a site of Ga next to a vacancy of Ga", "symbol": "Al_Ga–v_Ga", "method": "The defects' values and the gaps are calculated by DFT, and not measured. The main ones are the hybrid HSE06's, with PBE0's and r²SCAN's beside them where those were obtained. The program is the DFT code (and for some runs version 0.2.0), a plane-wave PAW code, at 420 eV, with one mean-value k-point in each supercell. In every functional the cell is held at r²SCAN's lattice, and the host's sites and the distances between them are r²SCAN's. At each charge r²SCAN relaxed many starts in the small cell (sites, bonds made or broken, spins and random moves), and the best of those in the main cell. HSE06 then relaxed the best few at the charges that might be stable, with further starts where a carrier might settle on one atom. PBE0, whose gap is wider, relaxed HSE06's lowest states again. Charged cells have Kumagai and Oba's correction (Phys. Rev. B 89, 195205), by our own code, with the static permittivity. Band edges are the perfect crystal's in the same functional, a hybrid's from a coarse mesh plus r²SCAN's change to a fine one, and they aren't shifted to the measured gap. As a check of the size, r²SCAN's lowest structures were relaxed again in the large cell. There is no spin–orbit coupling, dispersion term or vibrational energy. Each run's spin is collinear and fixed. Open shells with no net spin were tried only on dangling bonds in a covalent crystal, or where some moments had turned over by themselves. Holes on separate anions were mostly tried only with parallel spins, so their net spin is undecided.", "known_error": "Against 60 measured levels of pairs, most of them in Si and none a deep one in an oxide, this method's HSE06 missed by 0.09 eV on average and by at most 0.42, so close levels or spins may be in the wrong order, and 14 of the 60 came out metastable or at or beyond a band's edge. Against 18 measured binding energies HSE06 missed by 0.21 eV on average and by at most 0.74, nearly always binding too strongly. Other functionals' values weren't checked against measurements. Levels in wide-gap oxides and nitrides are probably less sure, since they move with the share of exact exchange. The large cell moved about 95% of r²SCAN's levels and bindings by 0.09 eV or less, though it tends to move a layered host's further. Searching 61 defects again, with three times the random moves, found a lower state in HSE06 for 5 of them, by 0.2 to 0.5 eV, and at 7 of 183 stable charges.", "definitions": "The two parts are nearest neighbours of their kinds of site, and an interstitial lies beside its partner or on an atom beside it. A binding energy is the separate parts' energy less the pair's, so it's positive where they attract. At a fixed charge the parts share it in the cheapest way that their counted states allow, which may leave a hole (h⁺) or an electron (e⁻) to the crystal. At a given Fermi level each has its own stable charge, and electrons come and go at that level. A neutral defect is the lowest of its neutral state and its charged ones with their carriers given to the crystal, at the band's edge or self-trapped. Each charge has the lowest sites, shape and spin that were found for it, so a level may join states on unlike sites. Levels are thermodynamic. Stable charges, structures and unlabelled values are HSE06's. A level at or just beyond an edge is of a localised state, and may lie inside the real gap, above all where HSE06's is too narrow. Another functional's values are for the same charges, from its own valence band, and may lie outside its own gap. They're left out where no such state was obtained in it, or its lowest isn't counted. A state isn't counted if a carrier has over 30% of its weight spread on the far half of the atoms, so shallow, hydrogen-like levels are missing, and such a donor or acceptor shows as charged across the gap. Nor is one in which the host breaks down at an extreme charge, by joining its anions with more holes than the parts bring or by further atoms leaving their sites, though most that have a milder charge's shape do count, as do most pairs with v_O at +2. Such states weren't searched in full. A state's energy is its cell's less the perfect cell's, with its electrons exchanged at the valence band's top and no reservoir for its atoms. Its nearest atoms are in Å from its middle. An atom's moment is the spin in its share of the cell, which can be a neighbour's dangling bond's. A small v is a vacancy.", "notes_with_values_in_HSE06_unless_they_name_another_method": ["Some of these results are doubtful; see the notes after them."], "band_gap_eV": {"HSE06": 2.98, "PBE0": 3.68, "r2SCAN": 1.78}, "binding_energies": {"at_fixed_charge": [{"reaction": "Al_Ga(0) + v_Ga(0) → Al_Ga–v_Ga(0)", "binding_eV": {"HSE06": 0.04, "PBE0": 0.04, "r2SCAN": 0.07, "r2SCAN_in_the_large_cell": 0.08}}, {"reaction": "Al_Ga(0) + v_Ga(-2) → Al_Ga–v_Ga(-2)", "binding_eV": {"HSE06": 0.11, "PBE0": 0.1, "r2SCAN": 0.03, "r2SCAN_in_the_large_cell": 0.03}}, {"reaction": "Al_Ga(0) + v_Ga(-3) → Al_Ga–v_Ga(-3)", "binding_eV": {"HSE06": 0.05, "PBE0": 0.05, "r2SCAN": 0.04, "r2SCAN_in_the_large_cell": 0.03}}], "by_fermi_level_in_HSE06": [{"fermi_level": "the valence band's top", "reaction": "Al_Ga(0) + v_Ga(0) → Al_Ga–v_Ga(0)", "doubt": "Undecided, since in HSE06 it would move by +0.7 eV with the rearranged states that aren't counted.", "binding_eV": {"HSE06": 0.04}}, {"fermi_level": "mid-gap", "reaction": "Al_Ga(0) + v_Ga(0) → Al_Ga–v_Ga(0)", "binding_eV": {"HSE06": 0.04}}, {"fermi_level": "the conduction band's bottom", "reaction": "Al_Ga(0) + v_Ga(-3) → Al_Ga–v_Ga(-3)", "binding_eV": {"HSE06": 0.05}}], "between_neutral_defects_in_HSE06": {"binding_eV": {"HSE06": 0.04}, "with_their_carriers_in_the_crystal": []}}, "stable_charges_in_HSE06": [0, -2, -3], "charge_transition_levels": [{"transition": "(0/-2)", "above_valence_band_eV": {"HSE06": 1.63, "PBE0": 2.01, "r2SCAN": 0.51, "r2SCAN_in_the_large_cell": 0.52}, "below_conduction_band_in_HSE06_eV": 1.35}, {"transition": "(-2/-3)", "above_valence_band_eV": {"HSE06": 1.67, "PBE0": 2.05, "r2SCAN": 0.98, "r2SCAN_in_the_large_cell": 0.98}, "below_conduction_band_in_HSE06_eV": 1.32}], "levels_of_metastable_charges_between": [{"transition": "(0/-1)", "above_valence_band_eV": {"HSE06": 1.85, "r2SCAN": 0.33}, "below_conduction_band_in_HSE06_eV": 1.13}, {"transition": "(-1/-2)", "above_valence_band_eV": {"HSE06": 1.41, "r2SCAN": 0.69}, "below_conduction_band_in_HSE06_eV": 1.57}], "parts_alone": {"Al_Ga": {"stable_charges_in_HSE06": [0], "charge_transition_levels": []}, "v_Ga": {"stable_charges_in_HSE06": [0, -3], "charge_transition_levels": [{"transition": "(0/-3)", "above_valence_band_eV": {"HSE06": 1.64, "PBE0": 2.03, "r2SCAN": 0.66, "r2SCAN_in_the_large_cell": 0.66}, "below_conduction_band_in_HSE06_eV": 1.34}], "levels_of_metastable_charges_between": [{"transition": "(0/-1)", "above_valence_band_eV": {"HSE06": 1.85, "PBE0": 2.24, "r2SCAN": 0.33, "r2SCAN_in_the_large_cell": 0.33}, "below_conduction_band_in_HSE06_eV": 1.13}, {"transition": "(-1/-2)", "above_valence_band_eV": {"HSE06": 1.47, "PBE0": 1.85, "r2SCAN": 0.66, "r2SCAN_in_the_large_cell": 0.66}, "below_conduction_band_in_HSE06_eV": 1.51}, {"transition": "(-2/-3)", "above_valence_band_eV": {"HSE06": 1.61, "PBE0": 2.0, "r2SCAN": 0.99, "r2SCAN_in_the_large_cell": 0.98}, "below_conduction_band_in_HSE06_eV": 1.37}]}}, "states": [{"method": "HSE06", "charge": 1, "stable_for_fermi_levels_eV": null, "net_spin_μB": 0, "structure": "One Al lies on a 5-fold site of Ga, with 5 O at 1.81 to 1.89 Å. A 5-fold site of Ga is empty, 3.11 Å from the Al.", "energy_eV": {"HSE06": 7038.028}, "of_which_Kumagai_Oba_correction_eV": -0.088}, {"method": "HSE06", "charge": 0, "stable_for_fermi_levels_eV": [0.0, 1.63], "net_spin_μB": 1, "structure": "One O lies between the sites, with 1 O at 1.31 Å and 1 In at 2.35 Å. One Al lies on a 5-fold site of Ga, with 4 O at 1.71 to 1.82 Å. A 4-fold site of O is empty, 1.05 Å from the O and 5.01 Å from the Al. A 5-fold site of Ga is empty, 1.45 Å from the O and 3.29 Å from the Al. The two empty sites are 1.94 Å apart. Those two atoms are 4.09 Å apart. Its largest moments, in μB, are 0.50 on O and 0.42 on O.", "energy_eV": {"HSE06": 7035.363}, "of_which_Kumagai_Oba_correction_eV": 0, "nearest_atoms": ["O 0.08 0.07 1.11", "Al 1.05 0.60 -2.82", "O 0.83 0.47 0.13", "O -0.42 -0.25 -2.58", "O 1.18 0.67 -4.59", "O 2.52 -0.30 -2.26", "O 1.03 2.33 -2.26", "O -0.54 -2.46 -0.43", "O -2.41 0.76 -0.46", "In 1.23 0.69 3.07", "In -2.33 0.69 3.04", "In -0.56 -2.39 3.06", "O -0.57 1.48 3.86", "O 1.01 -1.25 3.88", "O -2.14 -1.25 3.98", "O 1.17 2.55 1.96", "O 2.81 -0.31 2.00", "Zn 1.04 2.59 -0.02", "Zn 2.74 -0.41 0.01", "Zn -0.59 -2.19 -2.45", "Zn -2.18 0.58 -2.46"], "next_state_found": {"method": "HSE06", "higher_by_eV": {"HSE06": 0.89}, "net_spin_μB": 3, "structure": "One Al lies on a 5-fold site of Ga, with 5 O at 1.75 to 2.07 Å. A 5-fold site of Ga is empty, 3.15 Å from the Al. Its largest moments, in μB, are 0.86 on O, 0.82 on O and 0.81 on O."}}, {"method": "HSE06", "charge": -1, "stable_for_fermi_levels_eV": null, "net_spin_μB": 0, "structure": "One Al lies on a 5-fold site of Ga, with 4 O at 1.72 to 1.80 Å. A 5-fold site of Ga is empty, 3.27 Å from the Al. Of the host's other atoms, these have drawn together: O–O from 2.91 to 1.47 Å.", "energy_eV": {"HSE06": 7037.213}, "of_which_Kumagai_Oba_correction_eV": 0.353}, {"method": "HSE06", "charge": -2, "stable_for_fermi_levels_eV": [1.63, 1.67], "net_spin_μB": 1, "structure": "One Al lies on a 5-fold site of Ga, with 5 O at 1.81 to 1.92 Å. A 5-fold site of Ga is empty, 3.16 Å from the Al. Its largest moments, in μB, are 0.79 on O and 0.14 on O.", "energy_eV": {"HSE06": 7038.623}, "of_which_Kumagai_Oba_correction_eV": 0.915, "nearest_atoms": ["Al 0.88 0.51 -1.21", "O 0.92 0.52 0.60", "O -0.70 -0.41 -1.16", "O 2.38 -0.56 -1.22", "O 0.71 2.34 -1.20", "O 0.78 0.45 -3.12", "O -0.89 -0.51 3.35", "O -2.75 0.61 0.81", "O -0.83 -2.69 0.80"], "next_state_found": {"method": "HSE06", "higher_by_eV": {"HSE06": 0.03}, "net_spin_μB": 1, "structure": "One Al lies on a 5-fold site of Ga, with 5 O at 1.74 to 2.06 Å. A 5-fold site of Ga is empty, 3.17 Å from the Al. Its largest moments, in μB, are 0.85 on O."}}, {"method": "HSE06", "charge": -3, "stable_for_fermi_levels_eV": [1.67, 2.98], "net_spin_μB": 0, "structure": "One Al lies on a 5-fold site of Ga, with 5 O at 1.73 to 2.15 Å. A 5-fold site of Ga is empty, 3.35 Å from the Al. Of the host's other atoms, these have drawn together: In–O from 3.38 to 2.42 Å.", "energy_eV": {"HSE06": 7040.29}, "of_which_Kumagai_Oba_correction_eV": 1.75, "nearest_atoms": ["Al -0.84 1.45 -0.01", "O -1.06 -0.24 -0.33", "O 0.72 2.33 -0.22", "O -2.39 2.42 -0.17", "O -0.82 1.43 1.89", "O 0.83 -1.46 2.13", "O 2.66 -0.41 -0.47", "O -0.78 1.55 -2.16", "O 0.89 -3.63 -0.37", "O 0.90 -1.40 -2.67", "Zn -0.80 -0.50 -2.30", "Ga 2.49 -0.50 -2.33", "Zn 0.84 -3.35 -2.34"], "next_state_found": {"method": "HSE06", "higher_by_eV": {"HSE06": 0.04}, "net_spin_μB": 0, "structure": "One Al lies on a 5-fold site of Ga, with 5 O at 1.79 to 1.97 Å. A 5-fold site of Ga is empty, 3.07 Å from the Al. Of the host's other atoms, these have drawn together: In–O from 3.38 to 2.44 Å."}}], "search": {"charges_tried": [-5, -4, -3, -2, -1, 0, 1, 2, 3], "r2SCAN_relaxations_in_the_small_cell": 485, "r2SCAN_relaxations_in_the_main_cell": 54, "HSE06_relaxations": 40}, "host_crystal": {"lattice": "relaxed in r²SCAN", "primitive_cell_Å": ["6.6339 0.0247 0.0277", "-1.6478 2.8541 0.0000", "1.6985 0.9806 8.6079"], "atoms_Å": ["Ga 1.6543 2.8578 0.0470", "In 1.6927 2.8800 5.5759", "Ga 0.0327 1.9216 2.4968", "O 1.6350 2.8467 2.2002", "O 0.0520 1.9327 0.3436", "O 6.6606 1.9428 4.4664", "O 5.0066 0.9878 6.7130", "Zn 1.6929 0.9774 8.5639", "In 5.0097 2.8923 5.5897", "Zn 3.3403 1.9285 2.5878", "O 5.0529 2.9173 2.3209", "O 3.2680 1.8868 0.2505", "O 3.3670 1.9440 4.5695", "O 1.6662 0.9620 6.5822"], "static_permittivity_in_r2SCAN_xx_yy_zz": [9.2, 9.1, 17.2], "supercells": {"small": {"atoms": 84, "nearest_image_Å": 9.9}, "main": {"atoms": 168, "nearest_image_Å": 13.2, "matrix": [[-2, -3, 1], [0, 3, -1], [-1, -3, -1]], "k_point": [0.147, 0.187, -0.292]}, "large": {"atoms": 336, "nearest_image_Å": 17.3}}}, "notes_on_the_results": {"notes_with_values_in_HSE06_unless_they_name_another_method": ["Al_Ga–v_Ga(0) has more of the host's atoms off their sites than at -3, so its further carriers may be held by the rearranged host as much as by the defect.", "In r²SCAN, at some Fermi levels, the atoms of Al_Ga–v_Ga are lower as another defect of charge +1, which isn't counted. There: One O lies 0.79 Å from a 5-fold site of Ga, with 2 O at 1.45 to 1.47 Å. One Al lies on a 5-fold site of Ga, with 5 O at 1.79 to 2.05 Å. A 4-fold site of O is empty, 1.97 Å from the O and 3.84 Å from the Al. Those two atoms are 2.76 Å apart.", "Al_Ga–v_Ga(+1) has a state in which atoms of the host have joined or left their sites to take the further holes, which isn't counted. It would lie under the less positive charges for a Fermi level below 1.31 eV.", "Al_Ga–v_Ga(+2) has a state in which atoms of the host have joined or left their sites to take the further holes, which isn't counted. It would lie under the less positive charges for a Fermi level below 1.01 eV.", "v_Ga(0) has more of the host's atoms off their sites than at -3, so its further carriers may be held by the rearranged host as much as by the defect.", "v_Ga(-2) is metastable: in r²SCAN the same atoms are 0.20 eV lower as another defect, which isn't counted and wasn't itself searched. There: One Zn lies on a 5-fold site of Ga, with 5 O at 1.93 to 2.04 Å. A 5-fold site of Zn is empty, 3.12 Å from the Zn. Its largest moments, in μB, are 0.43 on O, 0.11 on O and 0.10 on Zn.", "In r²SCAN, at some Fermi levels, the atoms of v_Ga are lower as another defect of charge +1, which isn't counted. There: One O lies 0.59 Å from a 5-fold site of Ga, with 1 O at 1.28 Å. A 4-fold site of O is empty, 1.86 Å from the O. Its largest moments, in μB, are 0.96 on O, 0.43 on O, 0.23 on O and 0.23 on O.", "v_Ga(+1) has a state in which atoms of the host have joined or left their sites to take the further holes, which isn't counted. It would lie under the less positive charges for a Fermi level below 1.30 eV."]}, "run_times": ["search of many r²SCAN relaxations, four at a time, in the small cell, 13 runs (83 to 84 atoms): 624 to 3,836 s each on 16 vCPUs (AMD EPYC, Intel Xeon).", "r²SCAN relaxation, in the main cell, 57 runs: 68 to 627 s each on 8 vCPUs (AMD EPYC, Intel Xeon).", "HSE06 band edges, in the primitive cell (14 atoms): 20 s on 32 vCPUs (AMD EPYC).", "r²SCAN band edges, in the primitive cell, 2 runs (14 atoms): 8 to 75 s each on 32 vCPUs (AMD EPYC).", "HSE06 relaxation, in the main cell, 41 runs: 7 to 54 s each on one H100.", "r²SCAN relaxation, in the large cell: 64 s on 32 vCPUs (AMD EPYC).", "r²SCAN relaxation, in the large cell, 3 runs: 8 to 13 s each on one H100.", "PBE0 relaxation, in the main cell, 4 runs: 7 to 14 s each on one H100.", "PBE0 band edges, in the primitive cell (14 atoms): 19 s on 32 vCPUs (AMD EPYC)."]}